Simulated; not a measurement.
{"material": "rutile TiO₂ with 4 Al for Ti and 2 O vacancies in 16 formula units, in the lowest arrangement found, stress-free", "wanted": "its energy against competing phases", "series": ["rutile TiO₂ with n times 2 Al for Ti and 1 O vacancy, in the lowest arrangement found, stress-free: the share changes"], "method": "Plane-wave PAW DFT in VASP 6.6.1 (a patched build, r10 and r13), at 0 K and without spin, in a neutral periodic cell, Ti₁₂Al₄O₃₀. It has a cutoff of 600 eV, mostly the GW potentials, a correction for Pulay stress, and 8 k-points, moved a quarter of a step off Γ. The learned potential PET-MAD relaxed a sample of 640 distinct arrangements of the added and missing atoms. It then searched for distortions from 222 shaken starts, and PBEsol relaxed its lowest 6 minima and went on from the lowest. The arrangements had two searches, of which the second and longer favoured symmetric ones, and replaced the first only if PBEsol put it 3 meV per formula unit lower. As the cell repeats, its added Al atoms form endless rows of sites under 4.7 Å apart. Each functional relaxed the atoms and the lattice itself, and went on downhill wherever a vibration at Γ was unstable, alone or with a strain, whose stiffness was taken from the learned potential. So only distortions with this cell's period were tried. Each other phase has its own search and relaxations, in a cell and on a k-mesh of its own. The α-PbO₂-type, brookite and corundum cells had no test of their vibrations in DFT. PBEsol had put 2 other forms of the anatase cell, with up to 6.8% less volume, within 18 meV per formula unit of its own, so r²SCAN+rVV10 and the LDA then relaxed them too. Since the functionals then had different forms of the anatase cell, PBEsol relaxed another functional's form too. That gave no minimum of this phase over 0.5 meV per formula unit below the one that each functional already had, which may be such a form itself. Each functional's values are for the lowest minimum of this phase that it reached, to within 0.5 meV per formula unit, and any force constants that it takes from PBEsol are for PBEsol's own relaxation of that form or of its start. HSE06's energies are for the r²SCAN+rVV10 structures, as PBEsol's on a fine k-mesh plus the hybrid's change from it on a coarse one. For the anatase cell it has the lower of two: on the form that r²SCAN+rVV10 kept, and on that functional's relaxation of the one that PBEsol had chosen.", "definitions": "A formula unit is that of the undoped host, TiO₂, with its share of any added or missing atoms. Energies have no zero-point or thermal part, and no surfaces. A cell's framework is the bonds of the cations on Ti's sites, up to 1.3 times each one's mean length. The cell counts as its phase while it keeps most of the ideal framework's bonds, gains few others, and keeps roughly its shape, so it may be tilted, distorted, or rebuilt around a dopant. Coordinations are Hoppe's effective ones. Other compounds of these elements, which weren't tried, may lie lower.", "known_errors": ["Against measurements, where the first method is judged by marks that were set beforehand.", "The enthalpy from undoped rutile to anatase, brookite and α-PbO₂-type TiO₂, in r²SCAN+rVV10, PBEsol, the LDA and HSE06: 3 changes are off by 169%, 287%, 240% and 305% of their mean size (mark 50%); the sign is right in 0, 0, 0 and 0 of 3 (mark 100%). That misses.", "No energy of splitting has a check against measurements.", "Every method here puts undoped anatase, brookite and α-PbO₂-type TiO₂ below rutile, though all three are measured to lie above it.", "In four cases, finer k-meshes moved these energies by up to 1.5 meV per formula unit (6% of that difference), and HSE06's by up to 4 meV (1% of that one).", "A doped cell is one arrangement, and not an average over them. So the arrangement, and the cell's shape, can decide the sign of a change, and of a trend with the share.", "The learned potential slightly favours polar forms. Of the first 135 cells that were searched again from another seed, two ended lower, by 1 and 4 meV per formula unit. "], "doubts": ["Some of these results are doubtful; see the notes after them."], "a_formula_unit_could_split_into": {"rutile TiO₂": 0.75, "corundum Al₂O₃": 0.125}, "the α-PbO₂-type phase's energy over the rutile one's, in meV per formula unit": {"PBEsol": 46.8, "HSE06": 41.2, "methods_agree_on_the_sign": "yes"}, "the brookite phase's energy over the rutile one's, in meV per formula unit": {"PBEsol": -9.8, "HSE06": -32.0, "methods_agree_on_the_sign": "no"}, "its energy over the compounds into which it could split, in meV per formula unit": {"PBEsol": 146.0, "HSE06": 140.5, "methods_agree_on_the_sign": "yes"}, "changes": {"from": "rutile TiO₂, stress-free", "the α-PbO₂-type phase's energy over the rutile one's, in meV per formula unit": {"PBEsol": 69.2, "HSE06": 47.4, "methods_agree_on_the_sign": "yes"}, "the brookite phase's energy over the rutile one's, in meV per formula unit": {"PBEsol": 31.5, "HSE06": 8.8, "methods_agree_on_the_sign": "yes"}}, "notes_on_the_results": {"doubts": ["The anatase cell ends in another form in PBEsol than in r²SCAN+rVV10 and the LDA, so their values are for different structures, in which some distances differ by about 2.3 Å or more, even at one volume.", "From one start the LDA relaxed the anatase cell into another structure, 84 meV per formula unit lower.", "The anatase cell may be better seen as another phase, since in r²SCAN+rVV10 and the LDA 8 of its Ti's octahedra have twisted into trigonal prisms.", "The anatase cell is partly rebuilt, since in r²SCAN+rVV10 and the LDA its framework has 4 bonds that the ideal phase lacks.", "HSE06's energy for the anatase cell isn't for the form that r²SCAN+rVV10 kept, but for another of that functional's relaxed forms, which HSE06 puts 48 meV per formula unit lower."]}, "run_times": ["a search with the learned potential PET-MAD, 6 runs (10 to 46 atoms): 32 to 915 s each on 16 vCPUs (AMD EPYC, Intel Xeon).", "a search with the learned potential PET-MAD, 4 runs (46 atoms): 576 to 1,159 s each on 32 vCPUs (AMD EPYC, Intel Xeon).", "PBEsol relaxation in VASP, 32 runs (46 atoms): 72 to 1,010 s each on 32 vCPUs (AMD EPYC, Intel Xeon).", "PBEsol forces on displaced atoms in VASP, 15 runs (46 atoms): 972 to 2,212 s each on 32 vCPUs (AMD EPYC, Intel Xeon).", "r²SCAN+rVV10 relaxation in VASP, 7 runs (46 atoms): 331 to 2,600 s each on 32 vCPUs (AMD EPYC, Intel Xeon).", "PBEsol permittivity and Born charges by perturbation theory in VASP, 4 runs (46 atoms): 1,329 to 2,508 s each on 32 vCPUs (AMD EPYC, Intel Xeon).", "r²SCAN+rVV10 forces on displaced atoms in VASP, 16 runs (46 atoms): 645 to 2,220 s each on 32 vCPUs (AMD EPYC, Intel Xeon).", "LDA relaxation in VASP, 8 runs (46 atoms): 184 to 1,235 s each on 32 vCPUs (AMD EPYC, Intel Xeon).", "LDA forces on displaced atoms in VASP, 8 runs (46 atoms): 120 to 1,407 s each on 32 vCPUs (AMD EPYC, Intel Xeon).", "r²SCAN+rVV10 relaxation under constant forces in VASP (46 atoms): 1,718 s on 32 vCPUs (AMD EPYC).", "r²SCAN+rVV10 levels on a fine mesh in VASP (46 atoms): 1,060 s on 32 vCPUs (AMD EPYC).", "PBEsol relaxation under constant forces in VASP (46 atoms): 310 s on 32 vCPUs (AMD EPYC).", "PBEsol levels on a fine mesh in VASP, 6 runs (46 atoms): 464 to 943 s each on 32 vCPUs (AMD EPYC, Intel Xeon).", "LDA permittivity and Born charges by perturbation theory in VASP (46 atoms): 1,657 s on 32 vCPUs (AMD EPYC).", "LDA relaxation under constant forces in VASP (46 atoms): 363 s on 32 vCPUs (AMD EPYC).", "LDA levels on a fine mesh in VASP (46 atoms): 779 s on 32 vCPUs (AMD EPYC).", "HSE06 single point in VASP, 7 runs (10 to 46 atoms): 59 to 1,368 s each on 32 vCPUs (AMD EPYC, Intel Xeon).", "dielectric-dependent hybrid single point in VASP (46 atoms): 961 s on 32 vCPUs (AMD EPYC).", "PBEsol relaxation in VASP, 6 runs (10 to 24 atoms): 11 to 577 s each on 16 vCPUs (AMD EPYC, Intel Xeon).", "PBEsol forces on displaced atoms in VASP, 8 runs (24 atoms): 512 to 931 s each on 16 vCPUs (AMD EPYC, Intel Xeon).", "r²SCAN+rVV10 relaxation in VASP, 2 runs (10 to 24 atoms): 203 to 1,492 s each on 16 vCPUs (AMD EPYC).", "PBEsol permittivity and Born charges by perturbation theory in VASP (24 atoms): 1,226 s on 16 vCPUs (AMD EPYC).", "r²SCAN+rVV10 forces on displaced atoms in VASP, 2 runs (24 atoms): 730 to 773 s each on 16 vCPUs (Intel Xeon).", "LDA relaxation in VASP, 2 runs (10 to 24 atoms): 18 to 877 s each on 16 vCPUs (AMD EPYC, Intel Xeon).", "LDA forces on displaced atoms in VASP (24 atoms): 286 s on 16 vCPUs (Intel Xeon).", "PBEsol levels on a fine mesh in VASP, 2 runs (10 to 24 atoms): 49 to 295 s each on 16 vCPUs (AMD EPYC, Intel Xeon)."]}